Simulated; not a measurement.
{"material": "amorphous La₀.₉Ca₀.₁O₁.₂₄N₀.₁₄ on GaN", "family": "amorphous insulators on GaN and silicon carbide", "design": {"channel": "GaN", "host": "La", "guest": "Ca", "share": 0.1, "nitrogen": 0.1}, "what": "one cell of amorphous La₀.₉Ca₀.₁O₁.₂₄N₀.₁₄", "formula": "Ca4La35N5O49", "method": "Quenched from the melt with the learned potential PET-MAD, which also gave the vibrations, and relaxed with its cell in r²SCAN (our DFT code). The gap with vibrations is from one snapshot, so its difference from the gap at rest is noisy. A gap is at Γ. It passes over one filled level for every 20 anions, and up to as many empty ones that are spread over fewer than ten atoms. The optical permittivity is from r²SCAN in VASP.", "check_against_measurements": {"summary": "Barriers for holes were compared with 18 photoemission values from three groups, mostly of simple oxides on GaN. A change of insulator within one group's values was 0.63 eV off, against 1.03 eV for predicting no change, but among the metal oxides alone it was hardly better than predicting no change. Barriers for electrons failed the same check (1.6 eV off, no better than no change), and oxynitrides, the interface's own dipole and the other properties are unchecked.", "properties": {"barrier for holes": {"bar": "missed, with an error in a change of 0.63 eV, where 0.5 was allowed and predicting no change gives 1.03", "least_change_taken_as_resolved": "0.65 eV"}}, "failed": {"barrier for electrons": "an error in a change of 1.63 eV, against a bar of 0.50 and 1.60 for predicting no change"}}, "known_limit": "Against 12 measured cases on GaN and SiC, ten of this method's conduction edges were within about 0.8 eV, as often high as low. MgO's was about 3 eV too low, and that of an oxide of Al and Ti 1.5 eV too high. So a change in the barrier for electrons between insulators was no better than predicting none.", "caveats": ["By our own rule, a cell is partly crystallised if its cations' strongest Bragg peak is over half a perfect crystal's. Glassy ones have 0.15 to 0.4 of it, and some lie between.", "The hybrid's gaps of these glasses can miss those of real films by about 2 eV either way. Silica's is 9.9 eV against a measured 8.9 (Afanas'ev and Stesmans, 2000), and MgO's barriers on GaN are 2.3 eV for holes and 0.1 for electrons, against a measured 1.2 and 2.8 (Supardan and colleagues, 2019)."], "quench_ps": 13.8, "partly_crystallised": false, "density_g_cm3": 5.386, "optical_permittivity_zz": 4.17, "gap_ev": {"r2scan": 2.165, "hse06": 2.882, "dielectric_dependent_pbe0": 3.535, "dielectric_dependent_pbe0_with_vibrations": 3.392}, "cations": {"Ca": {"anions_around": 5.0, "median_bond_angstrom": 2.326}, "La": {"anions_around": 5.8, "median_bond_angstrom": 2.453}}, "largest_force_left_ev_angstrom": 0.062, "structure_from_learned_potential": {"lattice_angstrom": [[12.239, 0.0, 0.0], [0.0, 12.239, 0.0], [0.0, 0.0, 12.239]], "sites_fractional": [["O", 0.0535, 0.483, 0.4975], ["N", 0.5216, 0.7946, 0.5908], ["La", 0.8212, 0.5154, 0.0979], ["La", 0.0132, 0.1641, 0.5531], ["La", 0.2067, 0.0362, 0.3668], ["La", 0.6202, 0.8911, 0.7162], ["La", 0.7808, 0.3393, 0.3585], ["N", 0.7141, 0.5273, 0.3845], ["La", 0.1935, 0.9103, 0.6512], ["O", 0.2482, 0.8591, 0.4753], ["O", 0.3141, 0.0309, 0.0084], ["La", 0.1627, 0.7686, 0.3023], ["La", 0.4381, 0.6623, 0.7068], ["La", 0.555, 0.5358, 0.2822], ["O", 0.9225, 0.4359, 0.2547], ["O", 0.7234, 0.1107, 0.8614], ["O", 0.0097, 0.0169, 0.4221], ["La", 0.6788, 0.8033, 0.2512], ["O", 0.1915, 0.0861, 0.5564], ["La", 0.7063, 0.9732, 0.0036], ["Ca", 0.0564, 0.6478, 0.583], ["O", 0.7596, 0.3335, 0.0925], ["O", 0.142, 0.3549, 0.1624], ["La", 0.933, 0.7864, 0.0478], ["O", 0.022, 0.7417, 0.428], ["O", 0.561, 0.9572, 0.3178], ["O", 0.1792, 0.8113, 0.9698], ["La", 0.9695, 0.2742, 0.1343], ["O", 0.1088, 0.2028, 0.9587], ["N", 0.5686, 0.1204, 0.0761], ["O", 0.9681, 0.6541, 0.923], ["N", 0.3349, 0.1409, 0.2648], ["O", 0.3702, 0.478, 0.704], ["O", 0.0919, 0.1114, 0.183], ["La", 0.9381, 0.0107, 0.2494], ["La", 0.4372, 0.9872, 0.1634], ["La", 0.0721, 0.373, 0.8722], ["Ca", 0.116, 0.4368, 0.3308], ["O", 0.1083, 0.0153, 0.8179], ["O", 0.3957, 0.3845, 0.1771], ["O", 0.7658, 0.9574, 0.1877], ["La", 0.8257, 0.6744, 0.7838], ["O", 0.3459, 0.2561, 0.9077], ["La", 0.4394, 0.8517, 0.4281], ["La", 0.2121, 0.4212, 0.6013], ["O", 0.917, 0.2695, 0.7782], ["O", 0.0823, 0.5221, 0.7267], ["O", 0.7837, 0.7786, 0.4152], ["O", 0.6209, 0.6957, 0.7773], ["O", 0.8468, 0.179, 0.2629], ["O", 0.5425, 0.706, 0.3603], ["La", 0.5876, 0.6951, 0.9773], ["La", 0.6778, 0.6747, 0.5269], ["O", 0.9206, 0.9822, 0.9965], ["O", 0.258, 0.3625, 0.4318], ["O", 0.8658, 0.6128, 0.5866], ["O", 0.5436, 0.9287, 0.8856], ["N", 0.626, 0.548, 0.1093], ["O", 0.2219, 0.4899, 0.9425], ["La", 0.9147, 0.871, 0.5391], ["O", 0.7738, 0.8167, 0.6557], ["Ca", 0.2522, 0.4988, 0.1257], ["O", 0.0533, 0.8696, 0.1799], ["O", 0.8738, 0.2945, 0.5138], ["La", 0.5095, 0.1349, 0.8967], ["La", 0.1503, 0.6596, 0.8596], ["O", 0.183, 0.5929, 0.2602], ["La", 0.12, 0.9891, 0.0216], ["O", 0.5999, 0.2844, 0.3023], ["O", 0.8502, 0.6866, 0.1898], ["O", 0.0368, 0.8, 0.6749], ["La", 0.404, 0.2842, 0.3486], ["O", 0.3083, 0.8952, 0.2681], ["La", 0.2587, 0.2205, 0.0975], ["O", 0.4186, 0.646, 0.8999], ["La", 0.7666, 0.3238, 0.8827], ["O", 0.3492, 0.0041, 0.7632], ["O", 0.5682, 0.3248, 0.9071], ["O", 0.2803, 0.7616, 0.7457], ["O", 0.7945, 0.4843, 0.7863], ["La", 0.8958, 0.6132, 0.3647], ["La", 0.9105, 0.4311, 0.636], ["La", 0.922, 0.0799, 0.8218], ["La", 0.2319, 0.1493, 0.79], ["O", 0.92, 0.0375, 0.6416], ["Ca", 0.6666, 0.1039, 0.2552], ["O", 0.9321, 0.3941, 0.9859], ["O", 0.7643, 0.7854, 0.9493], ["O", 0.563, 0.8389, 0.0994], ["La", 0.5762, 0.3222, 0.105], ["La", 0.4017, 0.4376, 0.8819], ["O", 0.1305, 0.2831, 0.6901], ["La", 0.3544, 0.872, 0.8966]]}, "structure_after_r2scan": {"lattice_angstrom": [[12.16, 0.24, 0.05], [0.24, 11.986, 0.006], [0.05, 0.006, 12.434]], "sites_fractional": [["O", 0.0471, 0.4927, 0.4811], ["N", 0.5063, 0.8139, 0.6056], ["La", 0.8271, 0.5178, 0.0934], ["La", 0.0058, 0.1747, 0.5829], ["La", 0.2014, 0.091, 0.36], ["La", 0.5978, 0.9232, 0.7239], ["La", 0.7801, 0.3395, 0.3632], ["N", 0.72, 0.5353, 0.4095], ["La", 0.1846, 0.8905, 0.6412], ["O", 0.2479, 0.7595, 0.5008], ["O", 0.2982, 0.0177, 0.0276], ["La", 0.1691, 0.7608, 0.3215], ["La", 0.436, 0.6649, 0.7085], ["La", 0.5671, 0.5417, 0.3044], ["O", 0.9131, 0.4301, 0.2518], ["O", 0.7429, 0.1144, 0.8757], ["O", 0.0168, 0.0314, 0.4517], ["La", 0.6672, 0.807, 0.2623], ["O", 0.2824, 0.0287, 0.5311], ["La", 0.7002, 0.975, 0.0159], ["Ca", 0.0866, 0.6507, 0.5687], ["O", 0.7663, 0.3316, 0.0725], ["O", 0.1329, 0.3452, 0.1478], ["La", 0.93, 0.7821, 0.0607], ["O", 0.018, 0.7578, 0.4375], ["O", 0.5472, 0.9639, 0.3244], ["O", 0.1531, 0.8085, 0.9722], ["La", 0.9589, 0.2585, 0.1222], ["O", 0.0716, 0.167, 0.9697], ["N", 0.5671, 0.121, 0.0867], ["O", 0.9541, 0.6443, 0.9347], ["N", 0.3295, 0.1645, 0.2339], ["O", 0.3594, 0.4779, 0.6883], ["O", 0.0641, 0.1043, 0.2128], ["La", 0.9233, 0.9992, 0.2919], ["La", 0.4306, 0.9906, 0.1691], ["La", 0.0828, 0.3432, 0.8509], ["Ca", 0.0949, 0.4208, 0.3179], ["O", 0.2696, 0.9937, 0.7723], ["O", 0.373, 0.3837, 0.1092], ["O", 0.7608, 0.9553, 0.1951], ["La", 0.8118, 0.6859, 0.7949], ["O", 0.3398, 0.2485, 0.873], ["La", 0.4188, 0.8705, 0.4483], ["La", 0.2116, 0.4167, 0.5822], ["O", 0.9303, 0.2554, 0.7576], ["O", 0.0794, 0.5002, 0.7083], ["O", 0.7791, 0.8048, 0.4259], ["O", 0.6163, 0.6926, 0.7842], ["O", 0.8284, 0.1745, 0.2712], ["O", 0.5383, 0.7161, 0.384], ["La", 0.5782, 0.6937, 0.9857], ["La", 0.6716, 0.6995, 0.5371], ["O", 0.9211, 0.9704, 0.0039], ["O", 0.2258, 0.3041, 0.4191], ["O", 0.8648, 0.6436, 0.5887], ["O", 0.5229, 0.934, 0.8967], ["N", 0.6332, 0.548, 0.1263], ["O", 0.2045, 0.4793, 0.9233], ["La", 0.9127, 0.8656, 0.567], ["O", 0.7692, 0.8481, 0.6794], ["Ca", 0.2197, 0.502, 0.1029], ["O", 0.0407, 0.8614, 0.203], ["O", 0.8714, 0.2961, 0.5177], ["La", 0.5165, 0.1471, 0.8944], ["La", 0.1246, 0.6572, 0.8458], ["O", 0.1781, 0.5775, 0.2619], ["La", 0.114, 0.981, 0.0679], ["O", 0.5812, 0.3223, 0.3], ["O", 0.8452, 0.6843, 0.2007], ["O", 0.0354, 0.7688, 0.6986], ["La", 0.3747, 0.3198, 0.2967], ["O", 0.2846, 0.9197, 0.2957], ["La", 0.2598, 0.2216, 0.0574], ["O", 0.4124, 0.6451, 0.9029], ["La", 0.7732, 0.3276, 0.8715], ["O", 0.5088, 0.1044, 0.7111], ["O", 0.5697, 0.3395, 0.9076], ["O", 0.2697, 0.757, 0.754], ["O", 0.7928, 0.4898, 0.7754], ["La", 0.8936, 0.6246, 0.3719], ["La", 0.9015, 0.4562, 0.624], ["La", 0.9317, 0.0727, 0.8464], ["La", 0.3279, 0.1403, 0.6814], ["O", 0.9954, 0.0131, 0.6804], ["Ca", 0.651, 0.1083, 0.2604], ["O", 0.9397, 0.3815, 0.9643], ["O", 0.7541, 0.7797, 0.9659], ["O", 0.5513, 0.8349, 0.1113], ["La", 0.5819, 0.3363, 0.0986], ["La", 0.39, 0.4374, 0.8729], ["O", 0.1607, 0.262, 0.6666], ["La", 0.3318, 0.8685, 0.9014]]}, "run_times": ["r²SCAN and HSE06 on the channel's crystal in our DFT code (4 atoms): 11 s on 16 vCPUs (Intel Xeon).", "melt, quench and vibrations of the glass with PET-MAD, 6 runs (93 atoms): 1,504 to 1,628 s each on 4 vCPUs (AMD EPYC).", "r²SCAN relaxation of the glass in our DFT code, 6 runs (93 atoms): 312 to 1,517 s each on 16 vCPUs (Intel Xeon).", "levels of the glass in our DFT code, once with HSE06 and twice with dielectric-dependent PBE0, 6 runs (93 atoms): 301 to 491 s each on 16 vCPUs (AMD EPYC, Intel Xeon).", "melt and quench of the insulator on the channel with PET-MAD, 10 runs (272 atoms): 555 to 3,339 s each on 16 vCPUs (AMD EPYC, Intel Xeon).", "r²SCAN relaxation of the stack in our DFT code, 10 runs (362 atoms): 483 to 1,519 s each on 16 vCPUs (AMD EPYC, Intel Xeon)."]}